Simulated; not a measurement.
{"formula": "Ag2Ga5", "space_group": "C2/m", "property": "electric field gradients and quadrupole couplings", "method": {"name": "r²SCAN", "program": "dft", "known_error": "In our tests on 74 crystals, 83 quadrupole couplings of various elements lay typically 10% from the measured ones, and within 25% four times in five, though small ones can be far off."}, "notes": ["The gradients are for atoms at rest. Vzz is the tensor's principal value of largest size. A coupling is the size of eQVzz/h, for the isotope's tabulated quadrupole moment Q (Stone, IAEA, INDC(NDS)-0833, 2021). A site's number counts its element's sites in the structure's order."], "caution": "Some of these results are doubtful; see the notes after them.", "structure": {"cell": {"a": 8.748, "b": 3.946, "c": 7.192, "beta": 86.58}, "sites": [["Ag", "4i", 0.4358, 0, 0.3], ["Ga", "2a", 0, 0, 0], ["Ga", "4i", 0.1444, 0, 0.4244], ["Ga", "4i", 0.2843, 0, 0.8625]], "relaxed_in": "r²SCAN", "starting_structure": "a calculated one from the Alexandria database"}, "values": {"sites": {"Ag": {"Vzz_1e21_V_per_m2": -4.64, "asymmetry": 0.3}, "Ga1": {"Vzz_1e21_V_per_m2": -4.9, "asymmetry": 0.32, "Vzz_axis": "towards a neighbouring Ga", "isotope": "69Ga", "quadrupole_coupling_size_MHz": 20.3, "highest_NQR_line_MHz": 10.3}, "Ga2": {"Vzz_1e21_V_per_m2": -5.69, "asymmetry": 0.73, "Vzz_axis": "along its bonds to Ag and Ga", "isotope": "69Ga", "quadrupole_coupling_size_MHz": 23.5, "highest_NQR_line_MHz": 12.8}, "Ga3": {"Vzz_1e21_V_per_m2": -6.45, "asymmetry": 0.71, "Vzz_axis": "along its bonds to Ag and Ga", "isotope": "69Ga", "quadrupole_coupling_size_MHz": 26.7, "highest_NQR_line_MHz": 14.4}}}, "ground_state": {"method": "r²SCAN", "program": "dft", "energy_above_hull_meV_per_atom": 114, "magnetic_order": "none"}, "notes_on_the_results": {"notes": ["By Löwdin's projections, Ga1's p orbital along the axis of Vzz holds 0.70 electrons, and the two across it 0.64 each on average; Ga2's p orbital along the axis of Vzz holds 0.81 electrons, and the two across it 0.66 each on average; Ga3's p orbital along the axis of Vzz holds 0.78 electrons, and the two across it 0.62 each on average. These counts move charge from anions to cations, so they compare only between sites with like neighbours, and to about 0.03 electron. In our tests an imbalance of under 0.2 electron followed the gradient poorly.", "At Ag, a coarser mesh of k-points may change the gradient by up to a quarter, or by 0.04 × 10²¹ V/m² where it is small."]}, "run_times": {"this_property": ["r²SCAN single point with electric field gradients, 2 runs (7 atoms): 18 s (1,600 k-points) and 35 s (3,456 k-points) on 16 vCPUs (AMD EPYC).", "r²SCAN single point (7 atoms, 800 k-points): 15 s on 16 vCPUs (AMD EPYC).", "Together these used 18 vCPU-minutes."]}}